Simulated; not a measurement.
{"material": "amorphous Al₇₀B₂₅Zr₅ oxide", "nominal_atomic_percent": {"Al": 27.72, "B": 9.9, "O": 60.4, "Zr": 1.98}, "how_its_cells_were_made": "The learned potential PET-MAD-S 1.6 cooled 6 melts of about 101 atoms (starting temperature 3200 to 3600 K) at 89 to 99 K/ps, with its pressure corrected to DFT's, to 45% of their starting temperature, and then to 300 K in a few ps. VASP, in r²SCAN+rVV10 without spin, then relaxed each glass's atoms and volume at 0 K. Springs kept the hot anions from pairing. So fast a quench leaves more disorder than a real glass has, and the composition may really crystallise or unmix.", "cells": 6, "density": {"method": "The volume that VASP's r²SCAN+rVV10 gave after the learned potential's quench.", "known_error": "It was 4% from the measured density (root mean square) in 45 oxide glasses and dense films.", "g_per_cm3": 3.09}, "thermal_conductivity": {"method": "Calculated by the harmonic theory of Allen and Feldman, in r²SCAN+rVV10 without spin, by our plane-wave PAW DFT code. That relaxed each cell's atoms again at its volume, to 0.003 eV/Å, and found its force constants by perturbation theory, at 500 eV and Γ. They were interpolated to 4×4×4 wavevectors, with the long-ranged forces of the Born charges. A mode's diffusivity sums its couplings to the others by the heat flux, and we gave that sum's delta function a Gaussian's standard deviation of 1.6 meV, which is four spacings of the lower half of the modes. The modes have Bose–Einstein statistics, and the structure is frozen at every temperature. Anharmonicity, the long free paths of sound waves, any electrons' heat and a film's interfaces are left out.", "known_error": "It usually reads low, and it failed its check on films. For about 55 bulk oxide glasses at room temperature, it gave a median 0.8 of the measured value, and 0.65 to 1.1 for eight in ten. About a quarter of those were measured as diffusivities, which we multiplied by our own heat capacities. For 19 oxide and nitride films the median was 0.8 too, but that range was 0.5 to 1.6, and it predicted the changes between one laboratory's films no better than assuming none. In–Zn and In–Ga–Zn oxides read 0.45 to 0.75, and no oxide of Hf or Zr could be checked. Other temperatures are nearly unchecked, and the cold values can be much lower still, as Si₃N₄'s was at 100 K.", "numerical_tests": "In tests on three to fourteen oxide cells each, other k-points, a higher cutoff or HSE06 moved the value at 300 K by under 2%. Twice the atoms moved Al₂O₃'s by 2%, and SiO₂'s by −1 ± 8%. VASP's force constants, with our own sum, agreed within 3% in two cells.", "cautions": ["Some of these results are doubtful; see the notes after them."], "at_300_k_w_per_m_k": 1.19, "its_standard_error_over_the_cells": 0.03, "by_cell_at_300_k_w_per_m_k": {"1": 1.21, "2": 1.1, "3": 1.23, "4": 1.27, "5": 1.12, "6": 1.22}, "thermal_diffusivity_at_300_k_mm2_per_s": 0.506, "by_temperature_w_per_m_k": {"100 K": 0.477, "150 K": 0.738, "200 K": 0.937, "250 K": 1.08, "300 K": 1.19, "400 K": 1.33, "500 K": 1.41, "600 K": 1.47}, "notes_on_the_results": {"cautions": ["In cell 2, halving or doubling the Gaussian changes the value at 100 K by 10%."]}}, "minimum_thermal_conductivity": {"method": "Cahill and Pohl's formula, for comparison, with the speeds of sound from Voigt's averages of VASP's r²SCAN+rVV10 elastic constants. For those a learned potential proposed how the ions follow a strain.", "known_error": "For about 75 oxides and nitrides, the value at 300 K was a median 1.0 times the measured one, and 0.7 to 1.6 for eight in ten. Such cells' Young's moduli average about a fifth under the measured ones, so the speeds are probably a tenth low.", "longitudinal_and_transverse_speeds_km_per_s": [7.7, 4.19], "at_300_k_w_per_m_k": 1.4, "at_high_temperature_w_per_m_k": 1.8}, "thermodynamics": {"method": "Our harmonic sums over the same r²SCAN+rVV10 modes of our DFT code, at constant volume.", "known_error": "They weren't checked against measurements. They leave out anharmonicity, expansion, the glass transition and the configurational entropy.", "heat_capacity_j_per_g_k": {"100 K": 0.227, "150 K": 0.393, "200 K": 0.54, "250 K": 0.663, "300 K": 0.763, "400 K": 0.906, "500 K": 0.998, "600 K": 1.06}, "vibrational_entropy_at_300_k_j_per_k_and_mole_of_atoms": 12.8, "zero_point_energy_mev_per_atom": 100.0}, "vibrations": {"method": "Our sums over the same harmonic r²SCAN+rVV10 modes and Allen–Feldman diffusivities of our DFT code, with the cells pooled. A participation ratio is 1 where all atoms share a mode's energy equally.", "known_error": "They weren't checked against measurements. In four cells of various glasses, VASP's wavenumbers agreed within about 5 cm⁻¹ (root mean square). So small a cell describes the lowest band poorly, and overstates a localised mode's participation ratio.", "columns": ["per cent of the modes", "their mean diffusivity in mm²/s", "per cent of the conductivity at 300 K", "their mean participation ratio at Γ", "per cent of the infrared intensity at Γ, by the Born charges of every cell"], "by_wavenumber_per_cm": {"0 to 100": [2.6, 1.153, 9.6, 0.27, 0.3], "100 to 200": [10.8, 0.675, 22.5, 0.42, 1.5], "200 to 300": [13.6, 0.578, 22.5, 0.45, 3.2], "300 to 400": [13.3, 0.514, 17.6, 0.46, 6.6], "400 to 500": [11.0, 0.462, 11.3, 0.43, 9.1], "500 to 600": [10.5, 0.385, 7.6, 0.4, 12.8], "600 to 700": [10.8, 0.264, 4.4, 0.34, 14.9], "700 to 800": [9.4, 0.241, 2.8, 0.28, 14.3], "800 to 900": [5.8, 0.231, 1.3, 0.19, 7.2], "900 to 1000": [3.3, 0.109, 0.3, 0.07, 3.3], "1000 to 1100": [2.7, 0.061, 0.1, 0.07, 2.6], "1100 to 1200": [1.0, 0.067, 0.0, 0.04, 3.6], "1200 to 1300": [1.9, 0.11, 0.1, 0.05, 6.9], "1300 to 1400": [0.9, 0.088, 0.0, 0.03, 3.7], "1400 to 1500": [1.6, 0.107, 0.0, 0.04, 6.8], "1500 to 1600": [0.7, 0.086, 0.0, 0.02, 2.9], "1600 to 1700": [0.1, 0.028, 0.0, 0.02, 0.3]}}, "dielectric_response": {"method": "Perturbation theory in r²SCAN+rVV10 by our DFT code, on a shifted 2×2×2 mesh, with the ions' part from the harmonic modes at Γ. One soft mode can dominate that part in a cell, so these are medians over every cell.", "known_error": "These weren't themselves checked against measurements. In 356 oxide cells both constants were a median 2% above those of a method in VASP, whose static constant erred by about 25% against measured oxides. That one was 1.6 to 1.8 times too high for five of nine films with much La or Zr, and only 0.4 to 0.6 of the four highest measured constants, those of Nb₂O₅, SrTa₂O₆, LaLuO₃ and a bismuth borate.", "electronic_dielectric_constant": 2.82, "static_dielectric_constant": 7.82, "mean_born_charges_e": {"Al": 2.83, "B": 2.24, "O": -1.81, "Zr": 4.52}}, "run_times": ["r²SCAN+rVV10 relaxation, perturbation theory with a field and Allen–Feldman sums in our DFT code, 6 runs (101 atoms): 338 to 445 s each on 16 vCPUs (AMD EPYC)."]}